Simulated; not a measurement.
{"step": "N2H4* → NH2NH* + H*", "covered_by": "dmbd*, 2 in the cell, or 1.2 a nm²", "abbreviations": {"dmbd": "2,3-dimethylbutadiene, C6H10"}, "face": "Ru(10-15)", "about": "Part of a network of reactions for the thermal atomic layer deposition of Ru on itself. The slab was cut from the crystal at rev-vdW-DF2's lattice (a = 2.711, c = 4.276 Å), and is 7.2 Å thick, with its lowest 50% of atoms held. It has narrow (0001) terraces, between steps of both close-packed sorts. In rev-vdW-DF2's tests of this slab with Cl, CO and an adatom, a finer k-mesh than the energies' moved an energy of adsorption by up to 0.01 eV (0.6%), a wider cell (where the site was the same) by 0.01 eV (0.6%), and more held layers by 0.13 eV (7.0%), where the percentages are of those energies' mean size.", "method": "Plane-wave PAW DFT in our DFT code. rev-vdW-DF2 made the structures and vibrations, from starts that learned potentials proposed, and r²SCAN+rVV10, optB88-vdW and RPBE are single points on those structures. optB88-vdW is close kin to rev-vdW-DF2, so their agreement shows little. RPBE has no dispersion, so it binds large fragments too weakly, to the slab and to each other. A star marks what is adsorbed. Energies are electronic, with no zero-point energy unless they say so. PET-MAD ran with D3 dispersion. The slab is Ru100, with its lowest 50 atoms held, in a cell of 1.69 nm² by 25 Å, with a dipole correction. Its k-mesh is 2×2 shifted for structures and 2×2 shifted for energies, which are extrapolated from a Gaussian smearing of 0.2 eV. Each energy had a search for lower electronic states. rev-vdW-DF2's also tested for a magnet, and the other methods have spin only where it found one. In a bond or a structure the slab's atoms are marked (s) and the layer's (l), and z is from the slab's highest atom under the layer alone. Atoms count as bonded within 1.22 times the sum of their covalent radii plus 0.1 Å, and hollows of different stacking aren't told apart. Wavenumbers are with the slab held still, so by the reduced mass the stretch of a bond to one of its atoms is too low, by up to about half where that atom is much the lighter. The layer is held still too, so the stretch of a heavy atom's bond to one of its light atoms can be several times too low. The layer's copies are spectators, and whatever the equation names is added to them. Every structure has that same count, which stay whole on the slab but are arranged anew, and its energy is taken against the layer alone, as its own search arranged it, which needn't be the lowest way. What is added can squeeze the spectators into the rest of a small cell, which can cost more than on a wide face at this coverage. Only a metal atom that is added, bare or in a complex, may bond to spectators, and not if one of its ligands is their like. Any other bond to one counts as another species, and so as another step. Whether such a layer would form, or last at a process's temperature, isn't tested here. Each reactant and product is at its lowest found, in a cell of its own with the whole layer.", "the_layer_alone_in_rev-vdW-DF2": {"copies_by_their_bonds": {"C to 1 Ru (×3); C to 2 Ru": 1, "C to 1 Ru (×2); C to 2 Ru (×2)": 1}}, "search": "The learned potential PET-MAD began 18 scans and 40 guesses with the bonds half made, tried tops in 64 further arrangements of the spectators, and refined the lowest. DFT tried 3 of its lowest paths, and a lower one may exist. Moves between sites, of the spectators too, are taken to be faster than the step.", "known_errors": ["Against 15 barriers of small molecules on Ru, Rh, Ir and NiAl, derived from measurements (three are those of functionals that match molecular beams, one of them RPBE), the mean absolute error was 0.41 eV (46% of the mean size) in rev-vdW-DF2, 0.50 (55%) in r²SCAN+rVV10, 0.35 (39%) in optB88-vdW and 0.16 (18%) in RPBE. On average rev-vdW-DF2 put the 7 from the gas 0.56 eV (77%) too low, the 5 splittings on the surface 0.29 eV (31%) too low and the 3 recombinations 0.28 eV (22%) too high. In rev-vdW-DF2, 29 differences between them of over 0.2 eV (0.87 on average) were 58% off, and 86% had the right sign. So rev-vdW-DF2 missed our pass mark (0.2 eV and 25%, with differences under 50% off and 85% right in sign). RPBE met it. Trends between faces are barely tested. No measured case had a halogen, a precursor or a large ligand, or was on Mo or a silicide.", "That check is of clean faces. Among spectators only two values were checked, water's binding among O on Ru and CO's barrier to burning among O on Rh (with 0.44 of a layer, against the measured 0.5), and the mean absolute error was 0.18 eV (20% of the mean size) in rev-vdW-DF2, 0.33 (37%) in r²SCAN+rVV10, 0.18 (21%) in optB88-vdW and 0.27 (30%) in RPBE. These are too few for a pass.", "A lower arrangement may exist. A fragment that is no step's reactant has seldom had such a start.", "Of 161 random states and tops on covered faces, a search twice as long from another seed found one lower by over 0.1 eV for 29 (18%), by 1.12 eV at most, and only a higher one for 25. It found one for 1 of the 2 that had none.", "In 14 random cases with no spin in the narrower cells, VASP's r²SCAN+rVV10 gave the saddles' heights over their two ends within 0.008 eV of this program's on average (1.0% of their mean size), and 0.04 eV at worst."], "outcome": "The top is a saddle that was converged on DFT's forces, with a negative curvature along its mode. DFT relaxations from its two sides gave the structures before and after it. Those could stop at 0.05 eV/Å, so either may be a shelf and no true minimum.", "top_above_the_reactants_eV": {"covered": {"rev-vdW-DF2": 0.62, "r²SCAN+rVV10": 0.68, "optB88-vdW": 0.66, "RPBE": 0.74, "range": "0.12 eV, 18% of their mean size (0.06 eV without RPBE)"}, "clean": {"rev-vdW-DF2": 0.68, "r²SCAN+rVV10": 0.74, "optB88-vdW": 0.71, "RPBE": 0.81}}, "top_above_the_free_molecule_eV": {"covered": {"rev-vdW-DF2": -1.25, "r²SCAN+rVV10": -1.38, "optB88-vdW": -1.18, "RPBE": -0.24, "range": "1.14 eV, 113% of their mean size (0.20 eV without RPBE)", "signs": "agree"}, "clean": {"rev-vdW-DF2": -1.37, "r²SCAN+rVV10": -1.5, "optB88-vdW": -1.28, "RPBE": -0.39}}, "top_above_the_products_eV": {"covered": {"rev-vdW-DF2": 1.17, "r²SCAN+rVV10": 1.29, "optB88-vdW": 1.18, "RPBE": 1.17, "range": "0.12 eV, 10% of their mean size (0.12 eV without RPBE)"}, "clean": {"rev-vdW-DF2": 1.23, "r²SCAN+rVV10": 1.36, "optB88-vdW": 1.23, "RPBE": 1.21}}, "reaction_energy_eV": {"covered": {"rev-vdW-DF2": -0.55, "r²SCAN+rVV10": -0.61, "optB88-vdW": -0.52, "RPBE": -0.42, "range": "0.19 eV, 36% of their mean size (0.09 eV without RPBE)", "signs": "agree"}, "clean": {"rev-vdW-DF2": -0.56, "r²SCAN+rVV10": -0.62, "optB88-vdW": -0.52, "RPBE": -0.41}}, "rise_of_the_top_from_the_clean_face_eV": {"rev-vdW-DF2": 0.11, "r²SCAN+rVV10": 0.12, "optB88-vdW": 0.1, "RPBE": 0.15, "range": "0.05 eV, 42% of their mean size (0.02 eV without RPBE)", "signs": "agree"}, "rates": {"about": "By transition-state theory, at kT/h over the highest in free energy of the top and the two sides, with no tunnelling, diffusion or count of equivalent paths. Where two fragments meet, a constant is per site, and is to be multiplied by both coverages. The adsorbate's atoms vibrate harmonically on a rigid slab, with imaginary modes and those under 50 cm⁻¹ raised to that, which understates the entropy of what is loosely bound. They leave out the layer's own vibrations and the entropy of its arrangements.", "°C": [200, 300, 400], "forward": {"rev-vdW-DF2_zero_point_change_to_the_top_eV": -0.24, "rev-vdW-DF2_prefactor_over_the_top_at_300_°C_per_s": "6.5e+12", "log10_rate_constant_per_s": {"rev-vdW-DF2": [8.7, 9.5, 10.1], "r²SCAN+rVV10": [8.0, 8.9, 9.6], "optB88-vdW": [8.3, 9.2, 9.8], "RPBE": [7.4, 8.4, 9.1], "range": [1.3, 1.1, 1.0], "range_without_RPBE": [0.7, 0.6, 0.5]}}, "backward": {"rev-vdW-DF2_zero_point_change_to_the_top_eV": -0.1, "rev-vdW-DF2_prefactor_over_the_top_at_300_°C_per_s": "2.6e+13", "log10_rate_constant_per_s": {"rev-vdW-DF2": [1.9, 4.0, 5.5], "r²SCAN+rVV10": [0.6, 2.9, 4.5], "optB88-vdW": [1.8, 3.9, 5.4], "RPBE": [2.0, 4.0, 5.5], "range": [1.4, 1.1, 1.0], "range_without_RPBE": [1.3, 1.1, 1.0]}}, "from_the_gas": {"about": "Of an ideal gas that is trapped at every collision, and then either leaves or takes this step, on 15 sites a nm². It assumes a free way to where the path begins, which may be a ready hole in the layer, so the real chance may be orders of magnitude lower.", "collisions_per_site_and_s_at_10_Pa": [14000.0, 13000.0, 12000.0], "log10_chance_per_collision_if_the_way_in_is_free": {"rev-vdW-DF2": [0.0, 0.0, 0.0], "r²SCAN+rVV10": [0.0, 0.0, 0.0], "optB88-vdW": [0.0, 0.0, 0.0], "RPBE": [-0.2, -0.6, -1.0], "range": [0.2, 0.6, 1.0], "range_without_RPBE": [0.0, 0.0, 0.0]}}}, "in_rev-vdW-DF2": {"apart": {"N2H4*": "N to 1 Ru (×2)", "H*": "H to 2 Ru", "NH2NH*": "N to 2 Ru; N to 1 Ru"}, "along_the_path": {"before": {"eV_against_the_top_on_the_structures_mesh": -0.62, "parting_N4–H5_Å": 1.05, "bonded": "N to 1 Ru (×2)"}, "top": {"eV_against_the_top_on_the_structures_mesh": 0.0, "parting_N4–H5_Å": 1.52, "bonded": "N to 1 Ru (×2); H to 1 Ru"}, "after": {"eV_against_the_top_on_the_structures_mesh": -0.98, "parting_N4–H5_Å": 3.09, "bonded": "N to 1 Ru (×2); H to 3 Ru"}}, "at_the_top": {"bonds_to_the_slab_Å": {"N1–Ru(s)": [2.18], "N4–Ru(s)": [2.08], "H5–Ru(s)": [1.93]}, "own_bonds_Å": {"N1–H2": 1.04, "N1–H3": 1.03, "N1–N4": 1.44, "N4–H6": 1.03}, "bader_charge_e": -0.21, "bader_charges_e": {"N1": -0.7, "H2": 0.38, "H3": 0.38, "N4": -0.67, "H5": 0.05, "H6": 0.35}, "work_function_eV": {"the_layer_alone": 4.11, "with_it": 3.76}, "wavenumbers_cm-1": "1221i 112 174 180 358 416 483 546 771 900 929 1041 1192 1280 1529 3172 3310 3358", "to_the_nearest_spectators_Å": ["N1–H(l) 2.98", "H6–H(l) 3.08"], "structure_Å": "N1 0.00 0.00 1.47; H2 -0.56 -0.87 1.44; H3 0.46 0.10 2.39; N4 -0.84 1.14 1.18; H5 -1.84 0.54 0.19; H6 -1.40 1.43 2.00; Ru(s) 1.43 0.06 -0.17; Ru(s) 0.14 2.39 -0.17; Ru(s) -1.88 1.34 -1.56; H(l) 1.79 -2.18 2.41; H(l) -4.42 2.02 2.14"}}, "notes": ["Some of the clean face's values are from a cell of another width."], "doubts": ["The barrier to getting through the layer from the gas has no estimate here, and may be what limits this step."], "run_times": ["a search for a fragment's layers with the learned potential PET-MAD (180 atoms): 2,942 s on 16 vCPUs (AMD EPYC).", "anneals by molecular dynamics, and relaxations with a learned potential, and not DFT (132 atoms): 115 s on one shared H100.", "relaxations with a learned potential, and not DFT (132 atoms): 2 s on one shared H100.", "rev-vdW-DF2 relaxation of a slab in our DFT code, 4 runs (132 atoms): 190 to 670 s each on 16 vCPUs (AMD EPYC, Intel Xeon).", "rev-vdW-DF2 single point on a slab in our DFT code, with a search for lower electronic states, 3 runs (132 to 138 atoms): 56 to 1,178 s each on 16 vCPUs (AMD EPYC, Intel Xeon).", "a search for a fragment's poses with the learned potential PET-MAD (106 atoms): 258 s on 16 vCPUs (AMD EPYC).", "a search for a step's saddles with the learned potential PET-MAD, 2 runs (106 to 138 atoms): 993 to 1,438 s each on 16 vCPUs (AMD EPYC, Intel Xeon).", "a search for a fragment's poses among spectators with the learned potential PET-MAD (138 atoms): 634 s on 16 vCPUs (Intel Xeon).", "rev-vdW-DF2 search for a saddle and its ends in our DFT code, with the learned potential PET-MAD choosing the steps (138 atoms): 3,117 s on 16 vCPUs (Intel Xeon).", "r²SCAN+rVV10 single point on a slab in our DFT code, with a search for lower electronic states, 2 runs (132 to 138 atoms): 345 to 641 s each on 16 vCPUs (AMD EPYC, Intel Xeon).", "optB88-vdW single point on a slab in our DFT code, with a search for lower electronic states, 2 runs (132 to 138 atoms): 91 to 97 s each on 16 vCPUs (AMD EPYC).", "RPBE single point on a slab in our DFT code, with a search for lower electronic states, 2 runs (132 to 138 atoms): 42 to 78 s each on 16 vCPUs (AMD EPYC, Intel Xeon).", "rev-vdW-DF2 force constants of an adsorbate by finite differences in our DFT code (138 atoms): 3,855 s on 16 vCPUs (Intel Xeon)."]}